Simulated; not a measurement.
{"material": "amorphous Hf₅₂Zr₃₁Si₁₇ oxide", "nominal_atomic_percent": {"Hf": 17.33, "O": 66.67, "Si": 5.67, "Zr": 10.33}, "how_its_cells_were_made": "The learned potential PET-MAD-S 1.6 cooled 6 melts of about 100 atoms (starting temperature 4200 to 4500 K) at 92 to 99 K/ps, with its pressure corrected to DFT's, to 45% of their starting temperature, and then to 300 K in a few ps. VASP, in r²SCAN+rVV10 without spin, then relaxed each glass's atoms and volume at 0 K. Springs kept the hot anions from pairing. So fast a quench leaves more disorder than a real glass has, and the composition may really crystallise or unmix.", "cell": "Number 3 of 6. One cell's values scatter about the glass's.", "atoms_in_the_cell": {"Hf": 17, "O": 66, "Si": 6, "Zr": 10}, "structure": {"method": "A learned potential's quench, last relaxed in r²SCAN+rVV10 by our DFT code.", "cubic_cell_side_angstrom": 10.673, "positions_angstrom": {"Hf": [[5.8, 5.52, 4.54], [7.54, 6.65, 1.85], [3.48, 0.14, 2.79], [1.14, 2.11, 1.68], [0.1, 1.14, 5.17], [2.52, 2.23, 7.71], [1.21, 7.29, 10.28], [6.75, 7.28, 9.29], [3.9, 4.83, 9.73], [5.57, 1.54, 9.06], [9.68, 7.1, 7.85], [10.2, 4.65, 0.39], [9.71, 9.22, 2.07], [1.63, 9.52, 7.72], [1.01, 5.9, 3.05], [8.66, 1.56, 0.86], [6.18, 9.77, 0.99]], "O": [[6.11, 1.61, 5.33], [5.57, 0.3, 2.62], [8.74, 1.92, 4.57], [9.99, 5.07, 4.39], [4.18, 9.17, 1.73], [3.78, 2.81, 9.18], [8.45, 8.37, 9.04], [4.6, 4.09, 3.8], [7.95, 5.99, 8.12], [5.74, 6.89, 2.9], [7.3, 4.2, 5.23], [6.26, 3.17, 7.88], [3.29, 8.32, 7.24], [7.51, 5.84, 0.03], [2.82, 6.67, 2.97], [0.38, 7.88, 3.22], [3.12, 6.58, 10.54], [7.17, 0.33, 10.31], [9.14, 7.77, 6.07], [2.7, 5.26, 8.21], [10.33, 0.52, 1.38], [9.48, 1.29, 6.97], [7.96, 8.5, 1.07], [6.72, 7.29, 5.32], [2.36, 9.02, 9.85], [1.01, 3.34, 0.17], [1.52, 3.92, 2.81], [3.15, 3.26, 6.19], [9.84, 2.88, 2.06], [1.77, 5.29, 5.04], [4.33, 6.34, 5.79], [2.39, 9.53, 3.78], [0.47, 3.09, 5.57], [3.73, 1.26, 4.59], [7.73, 9.74, 4.96], [10.47, 10.03, 4.19], [9.51, 1.21, 9.49], [7.06, 0.79, 7.73], [1.43, 1.48, 3.65], [3.6, 2.27, 2.19], [8.84, 3.43, 7.96], [7.27, 2.37, 2.36], [1.52, 0.56, 6.48], [9.25, 5.46, 2.06], [6.88, 4.8, 2.77], [1.07, 7.52, 8.23], [2.26, 0.51, 8.94], [4.6, 4.95, 1.05], [5.01, 9.93, 5.32], [10.28, 6.03, 9.63], [10.31, 9.57, 7.87], [5.74, 7.89, 0.26], [4.56, 0.06, 10.24], [2.34, 0.41, 1.0], [6.01, 2.93, 10.53], [0.71, 2.8, 8.27], [0.14, 5.56, 6.91], [4.35, 1.0, 7.29], [8.05, 10.6, 2.13], [0.96, 5.93, 1.1], [0.03, 8.53, 0.59], [8.48, 7.79, 3.41], [6.04, 8.59, 7.98], [8.64, 3.4, 10.53], [1.23, 8.29, 5.79], [5.53, 5.59, 9.0]], "Si": [[4.75, 0.79, 5.74], [0.31, 4.68, 5.6], [2.92, 10.48, 10.27], [8.08, 8.15, 4.94], [1.02, 8.9, 4.32], [9.93, 2.24, 8.27]], "Zr": [[8.55, 10.31, 8.49], [7.35, 4.33, 9.23], [5.08, 8.23, 6.35], [2.82, 3.17, 4.24], [5.35, 3.32, 1.89], [7.61, 2.52, 6.49], [2.34, 6.48, 6.76], [8.56, 3.86, 3.39], [4.12, 7.09, 1.61], [7.21, 0.62, 3.82]]}}, "density": {"method": "The volume that VASP's r²SCAN+rVV10 gave after the learned potential's quench.", "known_error": "It was 4% from the measured density (root mean square) in 45 oxide glasses and dense films.", "g_per_cm3": 7.06}, "thermal_conductivity": {"method": "Calculated by the harmonic theory of Allen and Feldman, in r²SCAN+rVV10 without spin, by our plane-wave PAW DFT code. That relaxed the cell's atoms again at its volume, to 0.003 eV/Å, and found its force constants by perturbation theory, at 500 eV and Γ. They were interpolated to 4×4×4 wavevectors, with the long-ranged forces of the Born charges. A mode's diffusivity sums its couplings to the others by the heat flux, and we gave that sum's delta function a Gaussian's standard deviation of 1.2 meV, which is four spacings of the lower half of the modes. The modes have Bose–Einstein statistics, and the structure is frozen at every temperature. Anharmonicity, the long free paths of sound waves, any electrons' heat and a film's interfaces are left out.", "known_error": "It usually reads low, and it failed its check on films. For about 55 bulk oxide glasses at room temperature, it gave a median 0.8 of the measured value, and 0.65 to 1.1 for eight in ten. About a quarter of those were measured as diffusivities, which we multiplied by our own heat capacities. For 19 oxide and nitride films the median was 0.8 too, but that range was 0.5 to 1.6, and it predicted the changes between one laboratory's films no better than assuming none. In–Zn and In–Ga–Zn oxides read 0.45 to 0.75, and no oxide of Hf or Zr could be checked. Other temperatures are nearly unchecked, and the cold values can be much lower still, as Si₃N₄'s was at 100 K.", "at_300_k_w_per_m_k": 0.842, "along_x_y_and_z_at_300_k_w_per_m_k": [0.865, 0.85, 0.81], "by_temperature_w_per_m_k": {"100 K": 0.412, "150 K": 0.575, "200 K": 0.695, "250 K": 0.781, "300 K": 0.842, "400 K": 0.919, "500 K": 0.962, "600 K": 0.988}}, "dielectric_response": {"method": "Perturbation theory in r²SCAN+rVV10 by our DFT code, on a shifted 2×2×2 mesh, with the ions' part from the harmonic modes at Γ. One soft mode can dominate that part in a cell.", "known_error": "These weren't themselves checked against measurements. In 356 oxide cells both constants were a median 2% above those of a method in VASP, whose static constant erred by about 25% against measured oxides. That one was 1.6 to 1.8 times too high for five of nine films with much La or Zr, and only 0.4 to 0.6 of the four highest measured constants, those of Nb₂O₅, SrTa₂O₆, LaLuO₃ and a bismuth borate.", "electronic_dielectric_constant": 4.13, "static_dielectric_constant": 21.2, "mean_born_charges_e": {"Hf": 5.06, "O": -2.39, "Si": 3.62, "Zr": 5.04}}, "run_times": ["r²SCAN+rVV10 relaxation, perturbation theory with a field and Allen–Feldman sums in our DFT code (99 atoms): 689 s on 16 vCPUs (AMD EPYC)."]}